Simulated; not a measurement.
{"formula": "GaAs", "space_group": "F-43m", "property": "point defect", "of": {"defect": "Ge on Ga's site"}, "method": {"name": "HSE06 supercell at one k-point, with the atoms relaxed from where r²SCAN left them after a search in PBEsol, and corrected for its size, with r²SCAN's changes of energy in a larger supercell of 128 atoms", "program": "VASP 6.6.1, with our DFT code for the band gap and the permittivities, and pydefect 0.10.1 for the correction", "known_error": "Twenty donors' levels were 0.13 eV from measured ones on average, but the eight deeper than 0.1 eV were 0.3 off and the worst 1.2; those tests had no larger supercell and no relaxation in the hybrid. This method failed a later check on impurities of many sorts, though it would have passed without the cases in Ge. It missed 11 of 52 measured levels, and we allowed at most a fifth. With each missed one put at a band edge, it was off by 17% of the gap on average, and a guess of mid-gap by 24%. That leaves out 54 more, which it hadn't settled or hadn't been run for. Of the 33 in hosts other than Ge it missed 2, and was off by 9%, against that guess's 24%."}, "notes": ["A DX centre isn't ruled out, since the search has missed that deep state of charge −1 in other such donors. Only the nearest neighbours are listed, so longer bonds may be left out.", "A shallow level's depth isn't the hybrid's own, since the model takes its mass and permittivity from the study in r²SCAN."], "values": {"host_band_gap_eV": 1.35, "stable_charges": [1, 0], "further_charges_may_be_stable": true, "transition_levels": [{"charges": "+1/0", "above_valence_band_eV": 1.35, "below_conduction_band_eV": 0.0, "kind": "shallow donor"}]}, "measured": ["Measured on GaAs (F-43m): defect level below the conduction band 6.1 meV (for Ge, donor).", "Measured on GaAs (F-43m): defect level below the conduction band 0.006 eV (for Ge, simple donor).", "Measured on GaAs (zincblende, F-43m): defect level below the conduction band 0.00608 eV (for Ge, donor).", "Measured on GaAs (zincblende, F-43m): defect level below the conduction band 5.88 meV, or 0.00588 eV (for Ge, donor, Ga site, 1s ground state).", "Measured on GaAs (F-43m): defect level below the conduction band 6 meV (for Ge, donor)."], "structure": {"cell": {"a": 5.666}, "sites": [["Ga", "4a", 0, 0, 0], ["As", "4c", 0.25, 0.25, 0.25]], "relaxed_in": "r²SCAN", "starting_structure": "a measured one from the Crystallography Open Database"}, "ground_state": {"method": "r²SCAN", "program": "our DFT code", "energy_above_hull_meV_per_atom": 0, "magnetic_order": "none"}, "notes_on_the_results": {"notes": ["Charges from +1 to −3 were calculated, in a supercell of 54 atoms whose images lie 12.0 Å apart. There, at one mean-value k-point, away from Γ, VASP relaxed 17 defect structures with PBEsol, and then, with r²SCAN, the best at each charge that the defect held. A relaxation stops, often at its first step in the second functional, once it is predicted to gain under 4 meV more in the first or 8 meV in the second, and that gain is counted. One that runs out of steps may have up to 50 meV left. The size correction (after Kumagai and Oba) uses a static permittivity of 13.6.", "VASP then relaxed the perfect cell and five of the defect's structures in HSE06, on the same lattice. The perfect cell's atoms hardly moved. The valence-band top is the perfect cell's highest level, moved by r²SCAN's step from its k-point to the true top, and the gap of 1.4 eV is HSE06's by our DFT code.", "With r²SCAN, VASP also relaxed the states that are stable or nearly so in a larger supercell, of 128 atoms whose images lie 16.0 Å apart, and corrected them likewise. That changed their energies by −0.01 eV at +1 and −0.02 eV at 0. HSE06 wasn't run in that cell, and its energies at those charges are given the same changes.", "As the Fermi level rises through the gap, the defect's charge goes from +1 to 0. (+1/0) is shallow: no deeper state of its electron was found, and a hydrogen-like model with a calculated band mass of 0.072 free-electron masses binds it by under 0.01 eV. No negative state was found to be stable in the gap (though the crossing (+1/−1) lies only 0.42 eV inside the conduction band).", "Counting from the valence-band top, the study from r²SCAN's energies, in the same gap, has (+1/0) shallow, under 0.01 eV from the conduction-band bottom by a hydrogen-like model.", "At a charge of +1, it has 4 As at 2.46 Å, where Ga had 4 As at 2.45 Å.", "The defect's own relaxation in HSE06 gained 0.00 eV at +1, 0.00 eV at 0, 0.00 eV at −1, 0.01 eV at −2 and 0.01 eV at −3.", "The remaining notes are on the crystal's structure and ground state.", "At its size, the gap in r²SCAN is typically 20 to 40% too narrow, by our tests, and can be under half the real one."]}, "run_times": {"this_property": ["Our DFT code, r²SCAN single point (2 atoms, 6×6×6 k-mesh): 3 s on 4 vCPUs (AMD EPYC).", "Our DFT code, HSE06 single point with band energies (2 atoms, 7×7×7 k-mesh, bands at 1 k-point): 8 s on 16 vCPUs (AMD EPYC).", "Our DFT code, r²SCAN single point with band energies (2 atoms, 7×7×7 k-mesh, bands at 4 k-points): 4 s on 4 vCPUs (AMD EPYC).", "Our DFT code, r²SCAN DFPT Γ-point phonons, permittivity and Born charges with their ground state (2 atoms, 8×8×8 k-mesh, 8×8×8 k-mesh for the density and further k-points of its own for the field's response): 16 s on 4 vCPUs (Intel Xeon).", "pydefect, finite-size charge corrections, 29 runs: 2 to 4 s each on 4 vCPUs (AMD EPYC), summing to 83 s.", "Its runs, timed or not, include those on the perfect crystal, and the semilocal search for the defect's structures."]}}